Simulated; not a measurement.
{"series": "Splitting the dimer of ZnZ2, in the gas", "what_changes": "the ligand Z", "about": "These values are gathered from the members' own records, and the series may have further members that aren't given here. A pair of members is compared in the methods that have both. The methods disagree on it if two put it in opposite orders, each by more than any stated margin, and it's otherwise too close to tell if one is within that margin. Signs are counted likewise. A percentage is null where the mean size is within the margin. Agreement between methods doesn't show that they're right.", "quantities": [{"quantity": "the reaction's enthalpy at 298 K, in kJ/mol", "methods_and_checks": ["Single points, in Gaussian bases, on PBE0-D3(BJ) structures, with shared vibrational and spin–orbit terms. CCSD(T) is in a triple-zeta basis, with MP2's correction to quadruple zeta. A member may never have been made. The check that follows covers only the members that are marked as within it. On 20 measured enthalpies of splitting dimers (halides of Li, Na, K, Al, Ga, In, Sn and Fe, and Al2Me6), ωB97M-V is off by a mean of 5 kJ/mol (3.1%), and passes the marks that were set beforehand."], "members": [{"member": "ZnH2 (Z = H)", "note": "The dimer is bridged by 2 H.", "ωB97M-V": 44.4, "PBE0-D3(BJ)": 52.4, "r²SCAN-D4": 59.1, "ωB97M(2)": 52.2, "CCSD(T)": 57.4}, {"member": "ZnMe2 (Z = Me)", "note": "The lowest dimer found is a loose pair, with no bonded bridge.", "ωB97M-V": 8.0, "PBE0-D3(BJ)": 9.6, "r²SCAN-D4": 13.5, "ωB97M(2)": 9.9, "CCSD(T)": 10.9}, {"member": "ZnEt2 (Z = Et)", "note": "The lowest dimer found is a loose pair, with no bonded bridge.", "ωB97M-V": 24.1, "PBE0-D3(BJ)": 23.9, "r²SCAN-D4": 29.1, "ωB97M(2)": 25.6, "CCSD(T)": 30.6}, {"member": "Zn(nPr)2 (Z = nPr, propyl)", "note": "The lowest dimer found is a loose pair, with no bonded bridge.", "ωB97M-V": 26.0, "PBE0-D3(BJ)": 26.0, "r²SCAN-D4": 28.9, "ωB97M(2)": 27.2}, {"member": "Zn(iPr)2 (Z = iPr, isopropyl)", "note": "The lowest dimer found is a loose pair, with no bonded bridge.", "ωB97M-V": 32.3, "PBE0-D3(BJ)": 30.8, "r²SCAN-D4": 36.8, "ωB97M(2)": 33.4, "CCSD(T)": 42.2}, {"member": "Zn(iBu)2 (Z = iBu, isobutyl)", "note": "The lowest dimer found is a loose pair, with no bonded bridge.", "ωB97M-V": 21.2, "PBE0-D3(BJ)": 20.4, "r²SCAN-D4": 23.2, "ωB97M(2)": 21.2}, {"member": "Zn(tBu)2 (Z = tBu, tert-butyl)", "note": "The lowest dimer found is a loose pair, with no bonded bridge.", "ωB97M-V": 37.5, "PBE0-D3(BJ)": 34.9, "r²SCAN-D4": 34.9, "ωB97M(2)": 35.9}, {"member": "Zn(CF3)2 (Z = CF3, trifluoromethyl)", "note": "The lowest dimer found is a loose pair, with no bonded bridge.", "ωB97M-V": 48.3, "PBE0-D3(BJ)": 34.2, "r²SCAN-D4": 49.4, "ωB97M(2)": 49.0, "CCSD(T)": 54.2}, {"member": "Zn(vinyl)2 (Z = vinyl, vinyl)", "note": "The lowest dimer found is a loose pair, with no bonded bridge.", "ωB97M-V": 43.8, "PBE0-D3(BJ)": 45.2, "r²SCAN-D4": 47.9, "ωB97M(2)": 45.5, "CCSD(T)": 51.1}, {"member": "ZnPh2 (Z = Ph)", "note": "The lowest dimer found is a loose pair, with no bonded bridge.", "ωB97M-V": 56.5, "PBE0-D3(BJ)": 54.9, "r²SCAN-D4": 54.4, "ωB97M(2)": 60.2}, {"member": "Zn(SiH3)2 (Z = SiH3, silyl)", "note": "The dimer is bridged by 2 SiH3.", "ωB97M-V": 27.6, "PBE0-D3(BJ)": 36.9, "r²SCAN-D4": 42.1, "ωB97M(2)": 30.5, "CCSD(T)": 37.0}, {"member": "Zn(SiMe3)2 (Z = SiMe3, trimethylsilyl)", "note": "The lowest dimer found is a loose pair, with no bonded bridge.", "ωB97M-V": 68.2, "PBE0-D3(BJ)": 76.9, "r²SCAN-D4": 79.3, "ωB97M(2)": 71.0}, {"member": "ZnF2 (Z = F)", "note": "The dimer is bridged by 2 F.", "ωB97M-V": 125.4, "PBE0-D3(BJ)": 119.0, "r²SCAN-D4": 124.9, "ωB97M(2)": 123.9, "CCSD(T)": 141.9}, {"member": "ZnCl2 (Z = Cl)", "note": "The dimer is bridged by 2 Cl.", "ωB97M-V": 84.8, "PBE0-D3(BJ)": 87.0, "r²SCAN-D4": 90.2, "ωB97M(2)": 85.1, "CCSD(T)": 89.3}, {"member": "ZnBr2 (Z = Br)", "note": "The dimer is bridged by 2 Br.", "ωB97M-V": 81.2, "PBE0-D3(BJ)": 86.5, "r²SCAN-D4": 87.1, "ωB97M(2)": 81.9, "CCSD(T)": 84.2}, {"member": "ZnI2 (Z = I)", "note": "The dimer is bridged by 2 I.", "ωB97M-V": 75.4, "PBE0-D3(BJ)": 84.3, "r²SCAN-D4": 80.3, "ωB97M(2)": 77.3, "CCSD(T)": 79.1}, {"member": "Zn(NCO)2 (Z = NCO, isocyanato)", "note": "The dimer is bridged by 2 NCO.", "ωB97M-V": 112.7, "PBE0-D3(BJ)": 112.2, "r²SCAN-D4": 118.1, "ωB97M(2)": 119.8, "CCSD(T)": 123.6}, {"member": "Zn(NH2)2 (Z = NH2, amido)", "note": "The dimer is bridged by 2 NH2.", "ωB97M-V": 137.5, "PBE0-D3(BJ)": 137.9, "r²SCAN-D4": 136.8, "ωB97M(2)": 141.3, "CCSD(T)": 151.0}, {"member": "Zn(NHMe)2 (Z = NHMe, methylamido)", "note": "The dimer is bridged by 2 NHMe.", "ωB97M-V": 146.2, "PBE0-D3(BJ)": 147.1, "r²SCAN-D4": 147.3, "ωB97M(2)": 151.3, "CCSD(T)": 162.1}, {"member": "Zn(NHtBu)2 (Z = NHtBu, tert-butylamido)", "note": "The dimer is bridged by 2 NHtBu.", "ωB97M-V": 159.9, "PBE0-D3(BJ)": 157.7, "r²SCAN-D4": 155.0, "ωB97M(2)": 161.3}, {"member": "Zn(NMe2)2 (Z = NMe2, dimethylamido)", "note": "The dimer is bridged by 2 NMe2.", "ωB97M-V": 153.2, "PBE0-D3(BJ)": 152.0, "r²SCAN-D4": 152.1, "ωB97M(2)": 158.4, "CCSD(T)": 171.1}, {"member": "Zn(NEtMe)2 (Z = NEtMe, ethylmethylamido)", "note": "The dimer is bridged by 2 NEtMe.", "ωB97M-V": 164.8, "PBE0-D3(BJ)": 160.7, "r²SCAN-D4": 158.6, "ωB97M(2)": 168.1}, {"member": "Zn(NEt2)2 (Z = NEt2, diethylamido)", "note": "The dimer is bridged by 2 NEt2.", "ωB97M-V": 143.5, "PBE0-D3(BJ)": 137.4, "r²SCAN-D4": 129.6, "ωB97M(2)": 145.9}, {"member": "Zn(NiPr2)2 (Z = NiPr2, diisopropylamido)", "note": "The dimer is bridged by 2 NiPr2.", "ωB97M-V": 91.7, "PBE0-D3(BJ)": 81.6, "r²SCAN-D4": 67.4, "ωB97M(2)": 83.6}, {"member": "Zn(OH)2 (Z = OH, hydroxo)", "note": "The dimer is bridged by 2 OH.", "ωB97M-V": 150.2, "PBE0-D3(BJ)": 143.5, "r²SCAN-D4": 144.7, "ωB97M(2)": 150.1, "CCSD(T)": 167.9}, {"member": "Zn(OMe)2 (Z = OMe, methoxo)", "note": "The dimer is bridged by 2 OMe.", "ωB97M-V": 168.2, "PBE0-D3(BJ)": 162.1, "r²SCAN-D4": 162.2, "ωB97M(2)": 169.4, "CCSD(T)": 185.7}, {"member": "Zn(OEt)2 (Z = OEt, ethoxo)", "note": "The dimer is bridged by 2 OEt.", "ωB97M-V": 172.0, "PBE0-D3(BJ)": 165.0, "r²SCAN-D4": 163.3, "ωB97M(2)": 173.1, "CCSD(T)": 190.1}, {"member": "Zn(OiPr)2 (Z = OiPr, isopropoxo)", "note": "The dimer is bridged by 2 OiPr.", "ωB97M-V": 178.9, "PBE0-D3(BJ)": 170.8, "r²SCAN-D4": 169.3, "ωB97M(2)": 178.6}, {"member": "Zn(OtBu)2 (Z = OtBu, tert-butoxo)", "note": "The dimer is bridged by 2 OtBu.", "ωB97M-V": 180.0, "PBE0-D3(BJ)": 171.2, "r²SCAN-D4": 169.6, "ωB97M(2)": 177.3}, {"member": "Zn(OSiMe3)2 (Z = OSiMe3, trimethylsiloxo)", "note": "The dimer is bridged by 2 OSiMe3.", "ωB97M-V": 166.2, "PBE0-D3(BJ)": 165.8, "r²SCAN-D4": 161.9, "ωB97M(2)": 164.6}, {"member": "Zn(SH)2 (Z = SH, sulfanyl)", "note": "The dimer is bridged by 2 SH.", "ωB97M-V": 98.4, "PBE0-D3(BJ)": 107.0, "r²SCAN-D4": 105.9, "ωB97M(2)": 101.5, "CCSD(T)": 103.0}, {"member": "Zn(SMe)2 (Z = SMe, methanethiolato)", "note": "The dimer is bridged by 2 SMe.", "ωB97M-V": 131.6, "PBE0-D3(BJ)": 140.0, "r²SCAN-D4": 137.8, "ωB97M(2)": 136.7, "CCSD(T)": 137.7}, {"member": "Zn(acac)2 (Z = acac, acetylacetonato)", "note": "The lowest dimer found is a loose pair, with no bonded bridge.", "ωB97M-V": 60.1, "PBE0-D3(BJ)": 50.5, "r²SCAN-D4": 55.5, "ωB97M(2)": 57.8}, {"member": "Zn(Me-amd)2 (Z = Me-amd, N,N'-dimethylacetamidinato)", "note": "The dimer is bridged by 2 Me-amd.", "ωB97M-V": 139.0, "PBE0-D3(BJ)": 132.4, "r²SCAN-D4": 141.0, "ωB97M(2)": 141.1}], "agreement": {"margin": 4.0, "all methods": {"on_each_member's_sign": {"agree": 34, "disagree": 0}, "on_each_pair's_order": {"agree": 516, "disagree": 14, "too_close_to_tell": 31}}, "PBE0-D3(BJ) against ωB97M-V": {"on_each_member's_sign": {"agree": 34, "disagree": 0}, "on_each_pair's_order": {"agree": 524, "disagree": 5, "too_close_to_tell": 32}, "mean_difference": -1.21, "mean_absolute_difference_as_percent_of_the_mean_size": 5.0, "mean_absolute_difference_in_changes_between_members_as_percent_of_their_mean_size": 10.9}, "r²SCAN-D4 against ωB97M-V": {"on_each_member's_sign": {"agree": 34, "disagree": 0}, "on_each_pair's_order": {"agree": 524, "disagree": 10, "too_close_to_tell": 27}, "mean_difference": -0.0471, "mean_absolute_difference_as_percent_of_the_mean_size": 6.2, "mean_absolute_difference_in_changes_between_members_as_percent_of_their_mean_size": 13.6}, "ωB97M(2) against ωB97M-V": {"on_each_member's_sign": {"agree": 34, "disagree": 0}, "on_each_pair's_order": {"agree": 537, "disagree": 0, "too_close_to_tell": 24}, "mean_difference": 1.5, "mean_absolute_difference_as_percent_of_the_mean_size": 2.6, "mean_absolute_difference_in_changes_between_members_as_percent_of_their_mean_size": 5.0}, "CCSD(T) against ωB97M-V": {"on_each_member's_sign": {"agree": 20, "disagree": 0}, "on_each_pair's_order": {"agree": 181, "disagree": 1, "too_close_to_tell": 8}, "mean_difference": 10.2, "mean_absolute_difference_as_percent_of_the_mean_size": 11.0, "mean_absolute_difference_in_changes_between_members_as_percent_of_their_mean_size": 10.4}}}]}